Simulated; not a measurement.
{"formula": "TiCrFeGa", "space_group": "F-43m", "property": "Bader charges", "method": {"name": "r²SCAN, with Bader's analysis of the density", "program": "our DFT code", "known_error": "In our tests on over 100 crystals, our DFT code's and VASP's mean charges of an element differed by 0.01 e in the median, and by about 0.3 e at most, in perchlorates, where our DFT code's match a calculation with all the electrons."}, "notes": ["A Bader charge is not an oxidation state: in a salt it's usually smaller, and in an alloy it also counts how the atoms share the space.", "Our own script averages the atoms' charges, and gives any maximum of the density on a bond between two like atoms of a non-metal or metalloid to those atoms.", "The remaining notes are on the crystal's structure and ground state.", "r²SCAN puts the magnetic metals Cr, Fe and Co too low in energy beside many of their compounds, so one that has been made can seem unstable, most of all where that element is among its competing phases.", "r²SCAN can choose the wrong magnetic order, or give one to a crystal that really has none."], "caution": "The crystal's structure or ground state is in some doubt; see the notes after the results.", "values": {"mean_charges_e": {"Ti": 1.15, "Cr": 0.15, "Fe": -0.82, "Ga": -0.48}, "mean_basin_volumes_Å3": {"Ti": 10.1, "Cr": 12.8, "Fe": 14.9, "Ga": 14.9}}, "structure": {"cell": {"a": 5.953}, "sites": [["Ti", "4a", 0, 0, 0], ["Cr", "4c", 0.25, 0.25, 0.25], ["Fe", "4d", 0.75, 0.75, 0.75], ["Ga", "4b", 0.5, 0.5, 0.5]], "relaxed_in": "r²SCAN", "starting_structure": "a calculated one from the Open Quantum Materials Database"}, "ground_state": {"method": "r²SCAN", "program": "our DFT code", "energy_above_hull_meV_per_atom": 58, "magnetic_order": "ferromagnetic"}, "notes_on_the_results": {"notes": ["The remaining notes are on the crystal's structure and ground state.", "Calculated moments can open a gap as narrow as this crystal's in one that is really a metal, as r²SCAN's do in TaSe₂, though a real gap may also be wider."]}, "run_times": {"this_property": ["Our DFT code, r²SCAN single point with Bader charges (4 atoms, 9×9×9 k-mesh, spin-polarised): 18 s on 4 vCPUs (AMD EPYC)."]}}